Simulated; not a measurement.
{"formula": "SrRhAgAs", "space_group": "P4/nmm", "property": "plasma frequency and Fermi velocity", "method": {"name": "r²SCAN", "program": "The DFT code and BoltzTraP2 26.3.1", "known_error": "In our tests on 28 metals, its plasma frequencies missed the measured ones by 13% in the median and were mostly too high, most of all in the magnets Fe and FeSn, at 1.7 and 2.6 times the measured."}, "notes": ["BoltzTraP2 interpolated the bands from 702 irreducible k-points. The sums over the Fermi surface are at 300 K, without spin–orbit coupling. The plasma frequency is Drude's, unscreened. All electrons are taken to have one mean free path λ, which isn't calculated. Correlations that make electrons heavier are left out."], "structure": {"origin_choice": 2, "cell": {"a": 3.999, "c": 11.222}, "sites": [["Sr", "2c", 0.25, 0.25, 0.2565], ["Rh", "2a", 0.75, 0.25, 0], ["Ag", "2b", 0.75, 0.25, 0.5], ["As", "2c", 0.25, 0.25, 0.872]], "relaxed_in": "r²SCAN", "starting_structure": "a calculated one from the Alexandria database"}, "values": {"plasma_frequency_eV": 4.11, "rms_fermi_velocity_1e5_m_per_s": 6.79, "resistivity_times_mean_free_path_1e-16_ohm_m2": 22.1, "lowest_plasma_frequency_eV": 2.43, "highest_plasma_frequency_eV": 4.73, "resistivity_times_mean_free_path_along_best_axis_1e-16_ohm_m2": 17.3, "resistivity_times_mean_free_path_along_worst_axis_1e-16_ohm_m2": 49.4}, "ground_state": {"method": "r²SCAN", "program": "dft", "energy_above_hull_meV_per_atom": 109, "magnetic_order": "none"}, "notes_on_the_results": {"notes": ["The plasma frequency is 4.73 eV in the ab plane and 2.43 along c, with a root mean square of 4.11. On their own k-mesh, these sums have 0.31 states per eV and atom at the Fermi level.", "The resistivity times λ is 17.3 × 10⁻¹⁶ Ω m² in the ab plane and 49.4 along c, with a harmonic mean of 22.1."]}, "run_times": {"this_property": ["r²SCAN single point with band energies, 2 runs (8 atoms, 256 k-points): 12 s (bands at 50 k-points) and 19 s (bands at 126 k-points) on 4 vCPUs (AMD EPYC).", "r²SCAN single point with band energies, 5 runs (8 atoms, 256 k-points): from 9 s (bands at 320 k-points) to 16 s (bands at 702 k-points) on 16 vCPUs (AMD EPYC), summing to 55 s.", "BoltzTraP2, band interpolation and Boltzmann transport, 4 runs (8 atoms, 5 bands): from 9 s (50 irreducible k-points) to 15 s (126 irreducible k-points) on 4 vCPUs (Intel Xeon), summing to 43 s.", "Together these used 20 vCPU-minutes."]}}